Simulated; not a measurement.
{"material": "amorphous SiO₂/largely crystalline HfO₂ with an oxide layer of 50% Al and 50% Po", "family": "dipole layers between amorphous silica and largely crystalline hafnia", "design": {"dopant": "Al", "codopant": "Po", "share": 50}, "added_cations_1e14_per_cm2": {"Al": 3.63, "Po": 3.63}, "method": "Learned potentials made this structure. NEP89 quenched the two films, and PET-MAD relaxed them, and then, with every mass set to 25 u, melted the middle of the stack at 5000 K, held it at 3200 K for 4.5 ps, cooled it to 1400 K in 9 ps and then to 100 K, and relaxed it. r²SCAN at 500 eV (PAW, Γ point, dipole correction) then relaxed it for up to 12 steps, towards 0.12 eV/Å. Atoms tagged 0 stayed where the potentials put them, and those tagged 2 moved as one body. The undoped stacks' and crystalline oxides' values were calculated beforehand in the DFT code, with the same PAW files. A threshold shift is the vacuum step of a blank, which is the same stack with a layer of HfO₂, less this stack's.", "check_against_measurements": "This method missed its check: for six elements, differences between mean shifts were 0.32 V off, where 0.25 was allowed and predicting no change gives 0.44. That supports a large change's direction, and not its size. The other quantities are unchecked. Measured with Al alone, in other stacks: +40 mV for each 10¹⁴/cm² (Suarez-Segovia et al., IEEE Electron Device Letters), and +0.12 V for 0.56 nm of its oxide (Zheng et al., IEEE Transactions on Electron Devices, 2022). No measured shift was compared for Po.", "limits": "There is no silicon channel, gate metal or fixed charge, and the layer was put at the interface by hand. The potentials have no explicit long-range electrostatics. PET-MAD's energies favour large dipoles more than r²SCAN's do, so it probably exaggerates differences between layers. The slab's free faces can set its gap. The melt's height is fixed by an assumed volume for each oxide, which the added thickness mostly repeats.", "note": "This is one small glass. Its step scatters from glass to glass by 0.6 to 1.2 V, depending on the layer, so only the mean of many is a prediction. A state's shares are as the DFT code divides it among the atoms, and another division would give other shares.", "zero_of_the_shifts": "The blank only adds HfO₂ to HfO₂, which should shift nothing, yet its vacuum step lies 0.26 ± 0.05 V from that of the stack with no layer, for an unknown cause. So the zero of these shifts is unsure by about that much, and those from the blank were mostly more negative than the measured ones.", "threshold_shift_of_all_cells_V": {"mean": -0.625, "standard_error": 0.078, "cells": 123, "mean_from_the_stack_with_no_layer": -0.358}, "r2SCAN": {"vacuum_step_hafnia_less_silica_eV": 1.008, "slab_gap_eV": 2.004, "highest_filled_state_shares": {"O": 0.95, "Si": 0.0, "Hf": 0.05, "Al": 0.0, "Po": 0.0}, "lowest_empty_state_shares": {"O": 0.48, "Si": 0.05, "Hf": 0.0, "Al": 0.0, "Po": 0.46}, "threshold_shift_V": -2.557, "largest_force_left_eV_per_angstrom": 0.118, "dopants": {"Al": {"effective_coordination_number": 4.1, "oxygen_bond_angstrom": 1.779, "share_of_its_oxygens_on_Si": 0.47, "share_of_its_oxygens_on_Hf": 0.4}, "Po": {"effective_coordination_number": 3.44, "oxygen_bond_angstrom": 2.05, "share_of_its_oxygens_on_Si": 0.4, "share_of_its_oxygens_on_Hf": 0.33}}, "Si_O_Si_bridges": 41, "oxygens_on_one_Si": 14, "O_O_bonds": 0}, "structure_from_the_learned_potentials": {"cell_angstrom": [10.5, 10.5, 29.0], "elements": "O O Si O O O O O O O Si O O O Si Si O O Si Si O O Si Si O O Si O Si Si O Si Si Si Si Si O Si Si O Si O Si O O O O O Si O O O O O O Si O O O O O O O Si O O Si O O O O O Hf O O Hf O O O O O Hf Hf Hf O Hf O O O O Hf O O O Hf O O Hf Hf O O O O O O O Hf O O O Hf Hf Hf O O O O O O O O Hf O O O Hf Hf Hf O Hf O Hf O O Hf O O O O Hf Hf Hf O O O Al O Po O O Po O O Al O Po Al O Po O O O O Al O O", "tags": "0101110100101101000010010111110001110000000001010000111101111101111110002112122122111122222122111122112112122111211221212211211212222112112212211111111111111111111111", "positions_angstrom": [[8.918, 8.432, 8.348], [3.108, 0.819, 11.906], [9.775, 1.052, 7.114], [7.982, 10.043, 10.181], [9.622, 7.807, 10.738], [5.616, 0.348, 10.982], [4.837, 8.443, 7.946], [8.207, 4.448, 11.508], [6.283, 1.078, 8.562], [0.777, 1.049, 6.527], [4.471, 8.443, 13.929], [5.702, 6.305, 5.517], [0.214, 10.048, 10.353], [4.723, 6.512, 9.914], [7.134, 6.383, 6.39], [2.456, 1.909, 12.953], [3.78, 4.45, 5.262], [2.109, 9.531, 5.402], [1.842, 8.138, 6.243], [5.511, 2.351, 7.916], [9.2, 7.187, 16.447], [2.535, 3.349, 7.216], [4.111, 5.93, 5.913], [7.578, 3.793, 10.212], [6.579, 3.515, 7.693], [10.234, 4.225, 12.992], [0.418, 1.184, 9.972], [4.384, 4.705, 12.007], [0.038, 7.751, 15.769], [9.323, 9.167, 9.829], [4.159, 5.885, 7.537], [8.142, 3.76, 7.415], [2.794, 3.078, 8.785], [0.434, 3.603, 11.692], [4.546, 4.929, 10.429], [8.617, 4.547, 13.09], [8.94, 2.442, 6.815], [2.239, 0.499, 6.1], [9.228, 8.556, 6.757], [8.087, 7.658, 5.988], [5.133, 6.892, 8.38], [8.111, 5.044, 6.39], [3.501, 2.99, 5.952], [4.367, 2.756, 8.985], [4.866, 2.257, 6.442], [10.305, 2.218, 11.05], [2.849, 6.98, 5.594], [6.049, 4.364, 10.068], [3.508, 9.333, 8.275], [3.264, 0.193, 7.381], [6.653, 6.576, 7.932], [2.259, 8.384, 7.812], [4.387, 9.112, 12.441], [2.771, 5.206, 14.014], [1.932, 3.156, 12.028], [4.146, 10.237, 11.307], [0.204, 7.961, 6.3], [3.052, 4.481, 9.716], [7.504, 2.182, 10.478], [3.658, 2.683, 13.746], [6.642, 1.272, 15.392], [1.785, 0.328, 16.2], [8.663, 4.085, 8.926], [6.873, 0.766, 10.06], [3.522, 9.666, 9.873], [8.023, 3.383, 14.025], [3.985, 4.294, 13.55], [1.779, 1.938, 9.379], [8.182, 6.02, 13.565], [9.102, 10.183, 6.505], [2.8, 1.732, 5.169], [9.939, 0.973, 8.734], [10.413, 8.091, 23.404], [8.564, 0.555, 13.408], [10.016, 7.607, 19.098], [6.913, 2.843, 23.406], [3.375, 5.457, 18.317], [1.666, 4.137, 23.778], [3.413, 1.368, 22.017], [5.157, 8.04, 19.917], [10.411, 9.343, 21.82], [3.413, 2.842, 23.404], [8.813, 1.311, 18.089], [0.046, 9.344, 19.771], [2.968, 8.027, 14.435], [8.707, 6.397, 18.259], [8.663, 1.698, 23.831], [3.413, 6.619, 22.019], [6.914, 6.618, 22.018], [8.662, 9.386, 23.778], [8.663, 5.506, 22.306], [3.098, 2.654, 17.847], [10.414, 6.621, 22.015], [1.662, 1.696, 23.829], [1.633, 1.359, 18.405], [9.429, 1.375, 15.855], [6.914, 5.211, 18.065], [10.441, 3.889, 19.622], [3.413, 8.092, 23.406], [5.163, 1.696, 23.83], [1.634, 0.15, 20.233], [4.922, 0.389, 17.084], [10.412, 1.369, 22.018], [5.175, 2.882, 19.177], [7.327, 10.267, 17.755], [5.164, 6.946, 23.83], [5.247, 6.585, 18.505], [6.912, 9.342, 21.822], [10.412, 4.093, 21.824], [1.79, 8.08, 19.947], [6.792, 9.432, 19.606], [3.081, 9.313, 16.503], [6.914, 8.091, 23.405], [3.522, 7.94, 18.012], [4.793, 9.458, 15.179], [5.159, 4.137, 23.779], [8.66, 4.138, 23.78], [10.443, 0.011, 18.176], [6.913, 1.369, 22.019], [5.167, 0.037, 20.174], [8.665, 6.946, 23.831], [5.163, 0.256, 22.306], [8.676, 5.222, 20.079], [1.622, 5.305, 20.186], [3.413, 4.092, 21.821], [3.397, 3.91, 19.604], [6.993, 3.838, 19.573], [1.662, 0.256, 22.303], [5.226, 5.203, 20.162], [5.163, 5.506, 22.306], [5.162, 9.386, 23.779], [8.662, 0.257, 22.305], [6.913, 4.091, 21.823], [5.297, 6.913, 16.509], [3.509, 9.209, 19.763], [1.661, 9.387, 23.777], [1.686, 2.783, 19.926], [2.926, 10.3, 18.238], [3.413, 9.341, 21.821], [10.413, 2.842, 23.406], [1.658, 6.633, 18.57], [1.662, 5.507, 22.306], [1.662, 6.946, 23.831], [7.197, 2.566, 17.782], [8.69, 2.645, 19.759], [8.137, 1.787, 14.682], [1.236, 1.255, 13.761], [0.902, 6.718, 10.342], [0.069, 5.299, 18.119], [0.432, 6.873, 14.503], [8.584, 9.09, 13.68], [7.332, 8.98, 15.192], [10.238, 9.311, 15.032], [6.334, 10.201, 16.128], [10.49, 2.553, 18.03], [6.49, 6.024, 15.114], [1.973, 6.69, 13.781], [5.272, 4.475, 14.542], [5.188, 2.382, 17.037], [7.206, 7.673, 18.7], [1.805, 7.05, 12.031], [5.536, 7.23, 13.735], [8.637, 10.326, 20.102], [0.409, 0.619, 15.186], [0.398, 4.776, 10.527], [1.297, 7.962, 16.789]]}, "structure_after_r2SCAN": {"cell_angstrom": [10.5, 10.5, 29.0], "elements": "O O Si O O O O O O O Si O O O Si Si O O Si Si O O Si Si O O Si O Si Si O Si Si Si Si Si O Si Si O Si O Si O O O O O Si O O O O O O Si O O O O O O O Si O O Si O O O O O Hf O O Hf O O O O O Hf Hf Hf O Hf O O O O Hf O O O Hf O O Hf Hf O O O O O O O Hf O O O Hf Hf Hf O O O O O O O O Hf O O O Hf Hf Hf O Hf O Hf O O Hf O O O O Hf Hf Hf O O O Al O Po O O Po O O Al O Po Al O Po O O O O Al O O", "tags": "0101110100101101000010010111110001110000000001010000111101111101111110002112122122111122222122111122112112122111211221212211211212222112112212211111111111111111111111", "positions_angstrom": [[8.918, 8.432, 8.348], [3.132, 0.841, 11.862], [9.775, 1.052, 7.114], [7.994, 10.063, 10.168], [9.652, 7.816, 10.716], [5.623, 0.392, 10.965], [4.837, 8.443, 7.946], [8.231, 4.535, 11.461], [6.283, 1.078, 8.562], [0.777, 1.049, 6.527], [4.585, 8.44, 13.802], [5.702, 6.305, 5.517], [0.231, 10.056, 10.341], [4.719, 6.526, 9.905], [7.134, 6.383, 6.39], [2.466, 1.962, 12.868], [3.78, 4.45, 5.262], [2.109, 9.531, 5.402], [1.842, 8.138, 6.243], [5.511, 2.351, 7.916], [9.273, 7.32, 16.228], [2.535, 3.349, 7.216], [4.111, 5.93, 5.913], [7.58, 3.826, 10.213], [6.579, 3.515, 7.693], [10.297, 4.295, 12.91], [0.427, 1.192, 9.968], [4.412, 4.714, 11.996], [0.124, 7.884, 15.581], [9.332, 9.177, 9.83], [4.159, 5.885, 7.537], [8.142, 3.76, 7.415], [2.794, 3.078, 8.785], [0.475, 3.64, 11.622], [4.55, 4.943, 10.425], [8.69, 4.657, 13.033], [8.94, 2.442, 6.815], [2.239, 0.499, 6.1], [9.228, 8.556, 6.757], [8.087, 7.658, 5.988], [5.133, 6.892, 8.38], [8.111, 5.044, 6.39], [3.501, 2.99, 5.952], [4.367, 2.756, 8.985], [4.866, 2.257, 6.442], [10.313, 2.258, 11.004], [2.849, 6.98, 5.594], [6.05, 4.383, 10.04], [3.508, 9.333, 8.275], [3.264, 0.193, 7.381], [6.653, 6.576, 7.932], [2.259, 8.384, 7.812], [4.417, 9.064, 12.298], [2.737, 5.207, 13.943], [1.988, 3.197, 11.891], [4.162, 10.258, 11.27], [0.204, 7.961, 6.3], [3.062, 4.5, 9.68], [7.514, 2.214, 10.469], [3.652, 2.71, 13.698], [6.681, 1.365, 15.202], [1.924, 0.442, 15.9], [8.663, 4.085, 8.926], [6.888, 0.793, 10.065], [3.512, 9.697, 9.844], [8.061, 3.493, 13.936], [3.992, 4.321, 13.548], [1.787, 1.922, 9.345], [8.298, 6.136, 13.496], [9.102, 10.183, 6.505], [2.8, 1.732, 5.169], [9.939, 0.973, 8.734], [10.551, 8.286, 23.186], [8.57, 0.619, 13.224], [10.163, 7.781, 18.854], [7.051, 3.038, 23.189], [3.514, 5.616, 18.094], [1.804, 4.332, 23.56], [3.551, 1.563, 21.799], [5.272, 8.215, 19.731], [10.549, 9.538, 21.603], [3.551, 3.037, 23.187], [8.916, 1.436, 17.975], [0.19, 9.51, 19.56], [3.1, 8.003, 14.304], [8.835, 6.554, 18.072], [8.801, 1.892, 23.613], [3.551, 6.814, 21.801], [7.052, 6.813, 21.8], [8.799, 9.581, 23.561], [8.801, 5.701, 22.088], [3.231, 2.801, 17.648], [10.552, 6.816, 21.797], [1.8, 1.89, 23.611], [1.742, 1.552, 18.228], [9.479, 1.462, 15.678], [7.039, 5.353, 17.816], [10.559, 4.064, 19.427], [3.551, 8.287, 23.188], [5.3, 1.891, 23.612], [1.758, 0.335, 20.019], [4.998, 0.439, 16.897], [10.55, 1.564, 21.8], [5.291, 3.032, 19.009], [7.428, 10.402, 17.56], [5.302, 7.141, 23.613], [5.375, 6.766, 18.332], [7.05, 9.536, 21.604], [10.55, 4.288, 21.606], [1.921, 8.262, 19.724], [6.915, 9.585, 19.428], [3.207, 9.471, 16.32], [7.052, 8.286, 23.188], [3.666, 8.102, 17.813], [4.892, 9.548, 14.954], [5.297, 4.332, 23.561], [8.797, 4.333, 23.563], [10.584, 0.167, 17.945], [7.051, 1.564, 21.801], [5.298, 0.217, 19.932], [8.803, 7.14, 23.613], [5.301, 0.451, 22.088], [8.798, 5.394, 19.853], [1.762, 5.482, 19.961], [3.551, 4.287, 21.603], [3.518, 4.094, 19.406], [7.113, 4.0, 19.373], [1.8, 0.451, 22.085], [5.366, 5.379, 19.932], [5.301, 5.701, 22.088], [5.3, 9.581, 23.561], [8.799, 0.452, 22.088], [7.05, 4.286, 21.605], [5.499, 7.129, 16.329], [3.634, 9.406, 19.555], [1.799, 9.582, 23.559], [1.807, 2.966, 19.729], [2.966, 10.451, 18.02], [3.551, 9.536, 21.604], [10.551, 3.037, 23.189], [1.781, 6.801, 18.369], [1.8, 5.702, 22.088], [1.8, 7.141, 23.613], [7.302, 2.68, 17.608], [8.808, 2.82, 19.593], [8.185, 1.859, 14.521], [1.166, 1.366, 13.572], [0.908, 6.725, 10.275], [0.197, 5.458, 17.913], [0.484, 7.021, 14.286], [8.642, 9.177, 13.546], [7.418, 9.076, 15.034], [10.301, 9.425, 14.844], [6.428, 10.298, 15.964], [10.582, 2.705, 17.847], [6.583, 6.07, 15.016], [2.044, 6.735, 13.668], [5.25, 4.544, 14.552], [5.292, 2.446, 16.908], [7.342, 7.812, 18.558], [1.895, 7.021, 11.886], [5.677, 7.257, 13.588], [8.774, 10.529, 19.856], [0.45, 0.703, 15.052], [0.401, 4.801, 10.437], [1.397, 8.086, 16.572]]}, "run_times": ["melt and quench of 2 cells with the learned potential PET-MAD, 64 runs (166 atoms): 2,505 to 5,119 s each on 4 vCPUs (AMD EPYC, Intel Xeon).", "r²SCAN relaxation, 127 runs (166 atoms): 404 to 3,787 s each on 16 vCPUs (AMD EPYC, Intel Xeon).", "HSE06 single point, 4 runs (166 atoms): 652 to 1,815 s each on 16 vCPUs (AMD EPYC, Intel Xeon)."]}